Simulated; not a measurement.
{"formula": "NbCo3", "space_group": "P6_3mc", "property": "cell", "units": {"volume": "Å³ per atom", "a": "Å", "c": "Å"}, "notes": ["A calculated cell leaves out zero-point and thermal expansion, unless its method names them.", "The starting structure is a calculated one from the Materials Project, with 24 atoms in the primitive cell.", "The real crystal is a Laves phase of the MgNi₂ type, with Co on a quarter of the Nb sites. This is an ordered model of it.", "Each ground state has the lowest of a few collinear magnetic orders, which needn't be the real crystal's.", "A method without structure_from relaxed the crystal itself. Its time sums all of its runs on this crystal, with any search of magnetic orders. A method with structure_from starts from that ground state, whose runs its time leaves out, and so does one with relaxed_again_from, which then relaxes the crystal by its own method. Runs on elements and free atoms, which many crystals share, are mostly left out too. Machines differ, so like runs' times can differ severalfold. K-points are counted before symmetry."], "calculated": {"learned potentials": [{"method": "MACE-MPA-0 (a learned potential that was trained on PBE), at its own relaxed structure and not DFT's", "program": "UPET 0.3.1; MACE 0.3.16; ASE 3.30", "calculation": "a look by learned potentials", "values": {"volume": 12.51}, "vCPU_hours": 0.52, "longest_run": "The learned potentials MACE-MPA-0, PET-MAD, PET-OMat and PET-OMATPES, relaxation in each (24 atoms): 39 s on 4 vCPUs (AMD EPYC)", "time_is_shared_with": ["PET-OMATPES", "PET-OMat"]}, {"method": "PET-OMat (a learned potential that was trained on PBE), at its own relaxed structure and not DFT's", "program": "UPET 0.3.1; MACE 0.3.16; ASE 3.30", "calculation": "a look by learned potentials", "values": {"volume": 12.38}, "vCPU_hours": 0.52, "longest_run": "The learned potentials MACE-MPA-0, PET-MAD, PET-OMat and PET-OMATPES, relaxation in each (24 atoms): 39 s on 4 vCPUs (AMD EPYC)", "time_is_shared_with": ["PET-OMATPES", "MACE-MPA-0"]}, {"method": "PET-OMATPES (a learned potential that was trained on r²SCAN), at its own relaxed structure and not DFT's", "program": "UPET 0.3.1; MACE 0.3.16; ASE 3.30", "calculation": "a look by learned potentials", "values": {"volume": 12.68}, "vCPU_hours": 0.52, "longest_run": "The learned potentials MACE-MPA-0, PET-MAD, PET-OMat and PET-OMATPES, relaxation in each (24 atoms): 39 s on 4 vCPUs (AMD EPYC)", "time_is_shared_with": ["PET-OMat", "MACE-MPA-0"]}], "the local density approximation": [{"method": "LDA", "program": "our DFT code", "values": {"volume": 11.5, "a": 4.6, "c": 15.058}, "magnetic_order": "ferromagnetic", "vCPU_hours": 86, "longest_run": "Our DFT code, LDA single point (24 atoms, 192 k-points, spin-polarised, light settings): 19 min on 4 vCPUs (Intel Xeon)"}], "GGAs": [{"method": "AM05", "program": "VASP 6.6.1", "values": {"volume": 11.81, "a": 4.642, "c": 15.186}, "magnetic_order": "ferromagnetic, undecided"}, {"method": "BLYP", "program": "our DFT code", "values": {"volume": 12.88, "a": 4.768, "c": 15.699}, "magnetic_order": "ferromagnetic, undecided", "vCPU_hours": 285, "longest_run": "Our DFT code, BLYP single point, with its SCF unconverged (48 atoms, 128 k-points, spin-polarised, light settings): 67 min on 16 vCPUs (AMD EPYC)"}, {"method": "PBE", "program": "VASP 6.6.1", "values": {"volume": 12.37, "a": 4.71, "c": 15.453}, "magnetic_order": "ferromagnetic, undecided"}, {"method": "PBE", "program": "our DFT code", "values": {"volume": 12.36, "a": 4.709, "c": 15.452}, "magnetic_order": "ferromagnetic, undecided", "vCPU_hours": 262, "longest_run": "Our DFT code, PBE single point (48 atoms, 128 k-points, spin-polarised, light settings): 69 min on 32 vCPUs (Intel Xeon)"}, {"method": "PBEsol", "program": "our DFT code", "values": {"volume": 11.85, "a": 4.646, "c": 15.216}, "magnetic_order": "ferromagnetic, undecided", "vCPU_hours": 116, "longest_run": "Our DFT code, PBEsol single point (24 atoms, 192 k-points, spin-polarised, light settings): 21 min on 16 vCPUs (Intel Xeon)"}, {"method": "PBEsol", "program": "VASP 6.6.1", "values": {"volume": 11.85, "a": 4.646, "c": 15.215}, "magnetic_order": "ferromagnetic, undecided"}, {"method": "revPBE", "program": "our DFT code", "values": {"volume": 12.62, "a": 4.738, "c": 15.573}, "magnetic_order": "ferromagnetic, undecided", "vCPU_hours": 264, "longest_run": "Our DFT code, revPBE single point (48 atoms, 128 k-points, spin-polarised, light settings): 2.5 h on 16 vCPUs (AMD EPYC)"}, {"method": "RPBE", "program": "our DFT code", "values": {"volume": 12.71, "a": 4.749, "c": 15.619}, "magnetic_order": "ferromagnetic", "vCPU_hours": 63, "longest_run": "Our DFT code, RPBE single point (48 atoms, 128 k-points, spin-polarised, light settings): 58 min on 32 vCPUs (Intel Xeon)"}], "GGAs with dispersion forces": [{"method": "BEEF-vdW", "program": "VASP 6.6.1", "values": {"volume": 12.64, "a": 4.739, "c": 15.594}, "magnetic_order": "ferromagnetic, undecided"}, {"method": "optB86b-vdW", "program": "VASP 6.6.1", "values": {"volume": 12.07, "a": 4.675, "c": 15.312}, "magnetic_order": "ferromagnetic, undecided"}, {"method": "optB88-vdW", "program": "VASP 6.6.1", "values": {"volume": 12.27, "a": 4.698, "c": 15.411}, "magnetic_order": "ferromagnetic, undecided"}, {"method": "PBE+D3", "program": "our DFT code", "values": {"volume": 11.96, "a": 4.66, "c": 15.268}, "magnetic_order": "ferromagnetic, undecided", "vCPU_hours": 173, "longest_run": "Our DFT code, PBE+D3 single point (24 atoms, 192 k-points, spin-polarised, light settings): 32 min on 16 vCPUs (Intel Xeon)"}, {"method": "rev-vdW-DF2", "program": "VASP 6.6.1", "values": {"volume": 12.1, "a": 4.678, "c": 15.321}, "magnetic_order": "ferromagnetic, undecided"}, {"method": "revPBE+D3", "program": "our DFT code", "values": {"volume": 11.82, "a": 4.643, "c": 15.199}, "magnetic_order": "ferromagnetic, undecided", "vCPU_hours": 179, "longest_run": "Our DFT code, revPBE+D3 single point, with its SCF unconverged (24 atoms, 192 k-points, spin-polarised, light settings): 28 min on 16 vCPUs (Intel Xeon)"}, {"method": "rVV10", "program": "VASP 6.6.1", "values": {"volume": 12.55, "a": 4.733, "c": 15.524}, "magnetic_order": "ferromagnetic, undecided"}, {"method": "vdW-DF-cx", "program": "VASP 6.6.1", "values": {"volume": 11.92, "a": 4.655, "c": 15.241}, "magnetic_order": "ferromagnetic, undecided"}, {"method": "vdW-DF2", "program": "VASP 6.6.1", "values": {"volume": 13.21, "a": 4.809, "c": 15.826}, "magnetic_order": "ferromagnetic, undecided"}, {"method": "vdW-DF3-opt2", "program": "VASP 6.6.1", "values": {"volume": 12.06, "a": 4.672, "c": 15.303}, "magnetic_order": "ferromagnetic, undecided"}], "meta-GGAs": [{"method": "LAK", "program": "VASP 6.6.1", "values": {"volume": 13.53, "a": 4.86, "c": 15.871}, "magnetic_order": "ferromagnetic"}, {"method": "revTPSS", "program": "VASP 6.6.1", "values": {"volume": 11.95, "a": 4.65, "c": 15.312}, "magnetic_order": "ferromagnetic, undecided"}, {"method": "r²SCAN", "program": "our DFT code", "values": {"volume": 12.56, "a": 4.724, "c": 15.598}, "magnetic_order": "ferromagnetic", "vCPU_hours": 59, "longest_run": "Our DFT code, r²SCAN single point (48 atoms, 128 k-points, spin-polarised, light settings): 48 min on 32 vCPUs (Intel Xeon)"}, {"method": "r²SCAN", "program": "VASP 6.6.1", "values": {"volume": 12.56, "a": 4.725, "c": 15.588}, "magnetic_order": "ferromagnetic, undecided"}, {"method": "r²SCAN+D3", "program": "our DFT code", "values": {"volume": 12.34, "a": 4.693, "c": 15.532}, "magnetic_order": "ferromagnetic", "vCPU_hours": 70, "longest_run": "Our DFT code, r²SCAN+D3 single point (48 atoms, 128 k-points, spin-polarised, light settings): 32 min on 32 vCPUs (AMD EPYC)"}, {"method": "r²SCAN+D4", "program": "our DFT code", "values": {"volume": 12.45, "a": 4.708, "c": 15.57}, "magnetic_order": "ferromagnetic", "vCPU_hours": 61, "longest_run": "Our DFT code, r²SCAN+D4 single point (48 atoms, 128 k-points, spin-polarised, light settings): 21 min on 32 vCPUs (AMD EPYC)"}, {"method": "r²SCAN+rVV10", "program": "our DFT code", "values": {"volume": 12.42, "a": 4.703, "c": 15.56}, "magnetic_order": "ferromagnetic", "vCPU_hours": 104, "longest_run": "Our DFT code, r²SCAN+rVV10 single point (48 atoms, 128 k-points, spin-polarised, light settings): 42 min on 32 vCPUs (AMD EPYC)"}], "hybrid functionals": [{"method": "B3LYP", "program": "our DFT code", "values": {"volume": 13.29, "a": 4.825, "c": 15.816}, "magnetic_order": "ferrimagnetic", "vCPU_hours": 139, "longest_run": "Our DFT code, B3LYP relaxation (24 atoms, 32 k-points, spin-polarised, 6 steps): 50 min on 32 vCPUs (AMD EPYC)"}, {"method": "HSE06", "program": "our DFT code", "values": {"volume": 13.19, "a": 4.72, "c": 16.416}, "magnetic_order": "ferromagnetic", "vCPU_hours": 198, "longest_run": "Our DFT code, HSE06 relaxation (48 atoms, 16 k-points, spin-polarised, 8 steps): 2.6 h on 32 vCPUs (AMD EPYC)"}, {"method": "HSE06+D3", "program": "our DFT code", "values": {"volume": 12.6, "a": 4.658, "c": 16.088}, "magnetic_order": "ferromagnetic", "vCPU_hours": 211, "longest_run": "Our DFT code, HSE06+D3 relaxation (24 atoms, 54 k-points, spin-polarised, 6 steps): 72 min on 32 vCPUs (Intel Xeon)"}, {"method": "HSEsol", "program": "our DFT code", "values": {"volume": 12.69, "a": 4.805, "c": 15.24}, "magnetic_order": "ferromagnetic", "vCPU_hours": 267, "longest_run": "Our DFT code, HSEsol relaxation (48 atoms, 16 k-points, spin-polarised, 6 steps): 2.2 h on 32 vCPUs (Intel Xeon)"}, {"method": "PBE0", "program": "our DFT code", "values": {"volume": 13.15}, "magnetic_order": "antiferromagnetic", "vCPU_hours": 400, "longest_run": "Our DFT code, PBE0 relaxation (48 atoms, 16 k-points, spin-polarised, 7 steps): 5.7 h on 32 vCPUs (AMD EPYC)", "notes_on_the_results": {"notes": ["Its relaxed structure has space group P3m1."]}}, {"method": "r²SCAN0", "program": "our DFT code", "values": {"volume": 13.26, "a": 4.721, "c": 16.481}, "magnetic_order": "ferromagnetic", "vCPU_hours": 489, "longest_run": "Our DFT code, r²SCAN0 relaxation (48 atoms, 16 k-points, spin-polarised, 7 steps): 4.2 h on 32 vCPUs (AMD EPYC)"}, {"method": "r²SCANh", "program": "our DFT code", "values": {"volume": 12.81, "a": 4.769, "c": 15.603}, "magnetic_order": "ferromagnetic", "vCPU_hours": 304, "longest_run": "Our DFT code, r²SCANh relaxation (48 atoms, 16 k-points, spin-polarised, 8 steps): 4.4 h on 32 vCPUs (AMD EPYC)"}]}, "without_a_value": [{"methods": ["r²SCAN in ABINIT", "MS2 in VASP", "r²SCAN-L in VASP"], "why": "It gave no result. It was stopped before it finished."}, {"methods": ["PBE+U in our DFT code"], "why": "Our set-up doesn't run it: PBE+U's Hubbard U and elements' energies were fitted to oxides, and don't hold in an alloy."}, {"methods": ["SCAN in VASP"], "why": "Our set-up doesn't run it."}, {"methods": ["OFR2 in VASP"], "why": "It gave no result. The electrons did not reach self-consistency."}]}